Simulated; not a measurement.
{"formula": "Mg3CuZn2", "space_group": "Cmmm", "property": "plasma frequency and Fermi velocity", "method": {"name": "r²SCAN", "program": "The DFT code and BoltzTraP2 26.3.1", "known_error": "In our tests on 28 metals, its plasma frequencies missed the measured ones by 13% in the median and were mostly too high, most of all in the magnets Fe and FeSn, at 1.7 and 2.6 times the measured."}, "notes": ["BoltzTraP2 interpolated the bands from 6270 irreducible k-points. The sums over the Fermi surface are at 300 K, without spin–orbit coupling. The plasma frequency is Drude's, unscreened. All electrons are taken to have one mean free path λ, which isn't calculated. Correlations that make electrons heavier are left out."], "values": {"plasma_frequency_eV": 8.17, "rms_fermi_velocity_1e5_m_per_s": 12.3, "resistivity_times_mean_free_path_1e-16_ohm_m2": 9.41, "lowest_plasma_frequency_eV": 7.94, "highest_plasma_frequency_eV": 8.32, "resistivity_times_mean_free_path_along_best_axis_1e-16_ohm_m2": 9.03, "resistivity_times_mean_free_path_along_worst_axis_1e-16_ohm_m2": 9.65}, "structure": {"cell": {"a": 4.598, "b": 13.778, "c": 3.135}, "sites": [["Mg", "2a", 0, 0, 0], ["Mg", "4i", 0, 0.3401, 0], ["Cu", "2c", 0.5, 0, 0.5], ["Zn", "4j", 0, 0.17, 0.5]], "relaxed_in": "r²SCAN", "starting_structure": "a calculated one from the Alexandria database"}, "ground_state": {"method": "r²SCAN", "program": "dft", "energy_above_hull_meV_per_atom": 81, "magnetic_order": "none"}, "notes_on_the_results": {"notes": ["The plasma frequency is 8.32 eV along a, 8.24 along b and 7.94 along c, with a root mean square of 8.17. On their own k-mesh, these sums have 0.28 states per eV and atom at the Fermi level.", "The resistivity times λ is 9.03 × 10⁻¹⁶ Ω m² along a, 9.58 along b and 9.65 along c, with a harmonic mean of 9.41."]}, "run_times": {"this_property": ["r²SCAN single point with band energies, 5 runs (6 atoms, 432 k-points): from 12 s (bands at 140 k-points) to 17 s (bands at 320 k-points) on 4 vCPUs (AMD EPYC), summing to 73 s.", "r²SCAN single point with band energies, 6 runs (6 atoms, 432 k-points): from 7 s (bands at 342 k-points) to 16 s (bands at 2,090 k-points) on 16 vCPUs (AMD EPYC), summing to 77 s.", "BoltzTraP2, band interpolation and Boltzmann transport, 4 runs (6 atoms, 5 bands): from 18 s (342 irreducible k-points) to 55 s (2,268 irreducible k-points) on 4 vCPUs (Intel Xeon), summing to 1.9 min.", "BoltzTraP2, band interpolation and Boltzmann transport (6 atoms, 5 bands, 6,270 irreducible k-points): 4.4 min on 32 vCPUs (AMD EPYC).", "Together these used 2.9 vCPU-hours."]}}